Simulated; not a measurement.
{"formula": "KGaCr2O8", "space_group": "P-3", "property": "band gap", "method": {"name": "HSE06, without phonons or spin–orbit coupling, but for the values that name the coupling", "program": "dft", "known_error": "We have no test on chromates, and in our tests on 35 oxides of other early transition metals with wide gaps, HSE06 lay 1.0 eV above the measured edge of absorption on average."}, "notes": ["The chromate ion also absorbs light below this gap, by an excitation within the ion, so the gap is no edge of absorption.", "HSE06's band edges were sought on its k-mesh, at points where the ground state's bands lie at or near their edges, and where its own levels pointed to a narrower gap. So a place that symmetry doesn't fix is usually taken from those bands, and is only rough.", "Coordinates of k are in the reciprocal axes of the conventional cell."], "structure": {"cell": {"a": 5.146, "c": 7.417}, "sites": [["K", "1a", 0, 0, 0], ["Ga", "1b", 0, 0, 0.5], ["Cr", "2d", "1/3", "2/3", 0.2726], ["O", "2d", "1/3", "2/3", 0.0573], ["O", "6g", 0.0694, 0.3323, 0.3421]], "relaxed_in": "r²SCAN", "starting_structure": "a calculated one from the Alexandria database"}, "values": {"band_gap_eV": 3.89, "gap_type": "indirect", "valence_top_at": "M", "conduction_bottom_at": "near k = (0.66, −0.33, 0.17)", "least_direct_gap_eV": 4.04, "least_direct_gap_at": "near k = (0.59, −0.39, 0.11)", "band_gap_with_spin_orbit_eV": 3.88}, "ground_state": {"method": "r²SCAN", "program": "dft", "energy_above_hull_meV_per_atom": 6, "band_gap_eV": 2.77, "magnetic_order": "none"}, "notes_on_the_results": {"notes": ["The gap with spin–orbit coupling is HSE06's, less the 0.01 eV that the coupling takes from the gap in r²SCAN on this structure.", "The remaining notes are on the crystal's structure and ground state.", "The crystal lies 6 meV per atom above another structure of this formula, one from our own calculations in space group C2/m."]}, "run_times": {"this_property": ["HSE06 single point with band energies (12 atoms, 75 k-points, bands at 5 k-points): 30 s on 16 vCPUs (Intel Xeon).", "r²SCAN+SOC single point with band energies (12 atoms, 75 k-points, with a search for the band edges over many further k-points): 9 s on 16 vCPUs (Intel Xeon).", "Together these used 10 vCPU-minutes.", "Of these, the runs added for a study of the band edges with spin–orbit coupling (methods run: r²SCAN+SOC) used 2.4 vCPU-minutes.", "A calculation may also rest on runs that weren't added for it."]}}